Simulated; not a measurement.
{"series": "recombinative desorption, as the reaction changes (crystal: Si₀.₂₅Ge₀.₇₅; face: (001)-2×1; cover of the other sites: H; site: the two atoms of one dimer)", "what_changes": "the reaction", "about": "These values are gathered from the members' own records, and the series may have further members that aren't given here. A pair of members is compared in the methods that have both. The methods disagree on it if two put it in opposite orders, each by more than any stated margin, and it's otherwise too close to tell if one is within that margin. Signs are counted likewise. A percentage is null where the mean size is within the margin. Agreement between methods doesn't show that they're right.", "quantities": [{"quantity": "the barrier from the lowest earlier minimum on the surface to the saddle, in eV", "methods_and_checks": ["Plane-wave PAW DFT on slabs in the DFT code, with no zero-point terms. A learned potential proposed the structures, r²SCAN+rVV10 converged them, and any other method is a single point on those. This sort of step missed our check against measurements. Against 6 measured barriers to the desorption of H₂ from Si, Ge and diamond, and of HCl and HBr from Ge, with zero-point terms added and the lowest of our mechanisms for each, r²SCAN+rVV10 was off by 0.33 eV on average (15% of their mean size), and too high in 4. On the same structures the error was 0.34 eV (15%) in HSE06-D3(BJ), 0.43 eV (19%) in rev-vdW-DF2, 0.49 eV (21%) in RPBE. Of 8 differences over 0.3 eV between those cases, r²SCAN+rVV10 had the right sign in 8, and was off by 0.63 eV (39%) on average. Most of the references rest on desorption peaks with an assumed prefactor, and are uncertain by about 15%. The largest misses, on diamond, are each for one mechanism. RPBE has no dispersion term, so can put a state that dispersion binds, as it does a large adsorbed molecule, far too high. The methods' agreement is therefore also counted without it. A value “on a cluster” is a hybrid's on the slab, corrected to the named method on a cluster that is cut from it, and so isn't independent of that hybrid's."], "members": [{"member": "Cl* + H* → HCl(g), at the two atoms of one dimer (Si–Cl and Si–H)", "r²SCAN+rVV10": 2.75, "HSE06-D3(BJ)": 2.64, "rev-vdW-DF2": 2.44, "RPBE": 2.38, "ωB97M-V on a cluster": 2.83}, {"member": "H* + H* → H₂(g), at the two atoms of one dimer (Si–H and Si–H)", "r²SCAN+rVV10": 2.64, "HSE06-D3(BJ)": 2.61, "rev-vdW-DF2": 2.43, "RPBE": 2.45, "ωB97M-V on a cluster": 2.84}], "agreement": {"margin": 0.03, "all methods but RPBE and ωB97M-V on a cluster": {"on_each_member's_sign": {"agree": 2, "disagree": 0}, "on_each_pair's_order": {"agree": 0, "disagree": 0, "too_close_to_tell": 1}}, "all methods": {"on_each_member's_sign": {"agree": 2, "disagree": 0}, "on_each_pair's_order": {"agree": 0, "disagree": 1}}, "HSE06-D3(BJ) against r²SCAN+rVV10": {"on_each_member's_sign": {"agree": 2, "disagree": 0}, "on_each_pair's_order": {"agree": 0, "disagree": 0, "too_close_to_tell": 1}, "mean_difference": -0.07, "mean_absolute_difference_as_percent_of_the_mean_size": 2.6, "mean_absolute_difference_in_changes_between_members_as_percent_of_their_mean_size": 72.7}, "rev-vdW-DF2 against r²SCAN+rVV10": {"on_each_member's_sign": {"agree": 2, "disagree": 0}, "on_each_pair's_order": {"agree": 0, "disagree": 0, "too_close_to_tell": 1}, "mean_difference": -0.26, "mean_absolute_difference_as_percent_of_the_mean_size": 9.6, "mean_absolute_difference_in_changes_between_members_as_percent_of_their_mean_size": 90.9}, "RPBE against r²SCAN+rVV10": {"on_each_member's_sign": {"agree": 2, "disagree": 0}, "on_each_pair's_order": {"agree": 0, "disagree": 1}, "mean_difference": -0.28, "mean_absolute_difference_as_percent_of_the_mean_size": 10.4, "mean_absolute_difference_in_changes_between_members_as_percent_of_their_mean_size": 163.6}, "ωB97M-V on a cluster against r²SCAN+rVV10": {"on_each_member's_sign": {"agree": 2, "disagree": 0}, "on_each_pair's_order": {"agree": 0, "disagree": 0, "too_close_to_tell": 1}, "mean_difference": 0.14, "mean_absolute_difference_as_percent_of_the_mean_size": 5.2, "mean_absolute_difference_in_changes_between_members_as_percent_of_their_mean_size": 109.1}}}, {"quantity": "the largest rise on the whole way from the reactants to the products, any desorption included, in eV", "methods_and_checks": ["Plane-wave PAW DFT on slabs in the DFT code, with no zero-point terms. A learned potential proposed the structures, r²SCAN+rVV10 converged them, and any other method is a single point on those. This sort of step missed our check against measurements. Against 6 measured barriers to the desorption of H₂ from Si, Ge and diamond, and of HCl and HBr from Ge, with zero-point terms added and the lowest of our mechanisms for each, r²SCAN+rVV10 was off by 0.33 eV on average (15% of their mean size), and too high in 4. On the same structures the error was 0.34 eV (15%) in HSE06-D3(BJ), 0.43 eV (19%) in rev-vdW-DF2, 0.49 eV (21%) in RPBE. Of 8 differences over 0.3 eV between those cases, r²SCAN+rVV10 had the right sign in 8, and was off by 0.63 eV (39%) on average. Most of the references rest on desorption peaks with an assumed prefactor, and are uncertain by about 15%. The largest misses, on diamond, are each for one mechanism. RPBE has no dispersion term, so can put a state that dispersion binds, as it does a large adsorbed molecule, far too high. The methods' agreement is therefore also counted without it. A value “on a cluster” is a hybrid's on the slab, corrected to the named method on a cluster that is cut from it, and so isn't independent of that hybrid's."], "members": [{"member": "Cl* + H* → HCl(g), at the two atoms of one dimer (Si–Cl and Si–H)", "r²SCAN+rVV10": 3.01, "HSE06-D3(BJ)": 2.96, "rev-vdW-DF2": 2.7, "RPBE": 2.42, "ωB97M-V on a cluster": 3.09}, {"member": "H* + H* → H₂(g), at the two atoms of one dimer (Si–H and Si–H)", "r²SCAN+rVV10": 2.64, "HSE06-D3(BJ)": 2.61, "rev-vdW-DF2": 2.43, "RPBE": 2.45, "ωB97M-V on a cluster": 2.84}], "agreement": {"margin": 0.03, "all methods but RPBE and ωB97M-V on a cluster": {"on_each_member's_sign": {"agree": 2, "disagree": 0}, "on_each_pair's_order": {"agree": 1, "disagree": 0}}, "all methods": {"on_each_member's_sign": {"agree": 2, "disagree": 0}, "on_each_pair's_order": {"agree": 0, "disagree": 0, "too_close_to_tell": 1}}, "HSE06-D3(BJ) against r²SCAN+rVV10": {"on_each_member's_sign": {"agree": 2, "disagree": 0}, "on_each_pair's_order": {"agree": 1, "disagree": 0}, "mean_difference": -0.04, "mean_absolute_difference_as_percent_of_the_mean_size": 1.4, "mean_absolute_difference_in_changes_between_members_as_percent_of_their_mean_size": 5.4}, "rev-vdW-DF2 against r²SCAN+rVV10": {"on_each_member's_sign": {"agree": 2, "disagree": 0}, "on_each_pair's_order": {"agree": 1, "disagree": 0}, "mean_difference": -0.26, "mean_absolute_difference_as_percent_of_the_mean_size": 9.2, "mean_absolute_difference_in_changes_between_members_as_percent_of_their_mean_size": 27.0}, "RPBE against r²SCAN+rVV10": {"on_each_member's_sign": {"agree": 2, "disagree": 0}, "on_each_pair's_order": {"agree": 0, "disagree": 0, "too_close_to_tell": 1}, "mean_difference": -0.39, "mean_absolute_difference_as_percent_of_the_mean_size": 13.8, "mean_absolute_difference_in_changes_between_members_as_percent_of_their_mean_size": 108.1}, "ωB97M-V on a cluster against r²SCAN+rVV10": {"on_each_member's_sign": {"agree": 2, "disagree": 0}, "on_each_pair's_order": {"agree": 1, "disagree": 0}, "mean_difference": 0.14, "mean_absolute_difference_as_percent_of_the_mean_size": 5.0, "mean_absolute_difference_in_changes_between_members_as_percent_of_their_mean_size": 32.4}}}, {"quantity": "the reaction energy, in eV", "methods_and_checks": ["Plane-wave PAW DFT on slabs in the DFT code, with no zero-point terms. A learned potential proposed the structures, r²SCAN+rVV10 converged them, and any other method is a single point on those. This sort of step missed our check against measurements. Against 6 measured barriers to the desorption of H₂ from Si, Ge and diamond, and of HCl and HBr from Ge, with zero-point terms added and the lowest of our mechanisms for each, r²SCAN+rVV10 was off by 0.33 eV on average (15% of their mean size), and too high in 4. On the same structures the error was 0.34 eV (15%) in HSE06-D3(BJ), 0.43 eV (19%) in rev-vdW-DF2, 0.49 eV (21%) in RPBE. Of 8 differences over 0.3 eV between those cases, r²SCAN+rVV10 had the right sign in 8, and was off by 0.63 eV (39%) on average. Most of the references rest on desorption peaks with an assumed prefactor, and are uncertain by about 15%. The largest misses, on diamond, are each for one mechanism. RPBE has no dispersion term, so can put a state that dispersion binds, as it does a large adsorbed molecule, far too high. The methods' agreement is therefore also counted without it. A value “on a cluster” is a hybrid's on the slab, corrected to the named method on a cluster that is cut from it, and so isn't independent of that hybrid's."], "members": [{"member": "Cl* + H* → HCl(g), at the two atoms of one dimer (Si–Cl and Si–H)", "r²SCAN+rVV10": 3.01, "HSE06-D3(BJ)": 2.96, "rev-vdW-DF2": 2.7, "RPBE": 2.42, "ωB97M-V on a cluster": 3.09}, {"member": "H* + H* → H₂(g), at the two atoms of one dimer (Si–H and Si–H)", "r²SCAN+rVV10": 2.16, "HSE06-D3(BJ)": 2.13, "rev-vdW-DF2": 1.84, "RPBE": 1.74, "ωB97M-V on a cluster": 2.27}], "agreement": {"margin": 0.03, "all methods but RPBE and ωB97M-V on a cluster": {"on_each_member's_sign": {"agree": 2, "disagree": 0}, "on_each_pair's_order": {"agree": 1, "disagree": 0}}, "all methods": {"on_each_member's_sign": {"agree": 2, "disagree": 0}, "on_each_pair's_order": {"agree": 1, "disagree": 0}}, "HSE06-D3(BJ) against r²SCAN+rVV10": {"on_each_member's_sign": {"agree": 2, "disagree": 0}, "on_each_pair's_order": {"agree": 1, "disagree": 0}, "mean_difference": -0.04, "mean_absolute_difference_as_percent_of_the_mean_size": 1.5, "mean_absolute_difference_in_changes_between_members_as_percent_of_their_mean_size": 2.4}, "rev-vdW-DF2 against r²SCAN+rVV10": {"on_each_member's_sign": {"agree": 2, "disagree": 0}, "on_each_pair's_order": {"agree": 1, "disagree": 0}, "mean_difference": -0.315, "mean_absolute_difference_as_percent_of_the_mean_size": 12.2, "mean_absolute_difference_in_changes_between_members_as_percent_of_their_mean_size": 1.2}, "RPBE against r²SCAN+rVV10": {"on_each_member's_sign": {"agree": 2, "disagree": 0}, "on_each_pair's_order": {"agree": 1, "disagree": 0}, "mean_difference": -0.505, "mean_absolute_difference_as_percent_of_the_mean_size": 19.5, "mean_absolute_difference_in_changes_between_members_as_percent_of_their_mean_size": 20.0}, "ωB97M-V on a cluster against r²SCAN+rVV10": {"on_each_member's_sign": {"agree": 2, "disagree": 0}, "on_each_pair's_order": {"agree": 1, "disagree": 0}, "mean_difference": 0.095, "mean_absolute_difference_as_percent_of_the_mean_size": 3.7, "mean_absolute_difference_in_changes_between_members_as_percent_of_their_mean_size": 3.5}}}]}